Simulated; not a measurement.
{"formula": "FeB", "space_group": "I4_1/amd", "property": "plasma frequency and Fermi velocity", "method": {"name": "r²SCAN", "program": "The DFT code and BoltzTraP2 26.3.1", "known_error": "In our tests on 28 metals, its plasma frequencies missed the measured ones by 13% in the median and were mostly too high, most of all in the magnets Fe and FeSn, at 1.7 and 2.6 times the measured."}, "notes": ["BoltzTraP2 interpolated the bands from 273 irreducible k-points. The sums over the Fermi surface are at 300 K, without spin–orbit coupling. The plasma frequency is Drude's, unscreened. All electrons are taken to have one mean free path λ, which isn't calculated. Correlations that make electrons heavier are left out.", "These are the figures of the magnetic order that is given, and can change much with that order.", "The remaining notes are on the crystal's structure and ground state.", "r²SCAN puts the magnetic metals Cr, Fe and Co too low in energy beside many of their compounds, so one that has been made can seem unstable, most of all where that element is among its competing phases.", "r²SCAN can give a metal moments that are too large, or that the real one lacks, and can choose the wrong order."], "structure": {"origin_choice": 2, "cell": {"a": 2.919, "c": 15.321}, "sites": [["Fe", "8e", 0, 0.25, 0.0736], ["B", "8e", 0, 0.25, 0.2173]], "relaxed_in": "r²SCAN", "starting_structure": "a calculated one from the Open Quantum Materials Database"}, "values": {"plasma_frequency_eV": 4.38, "rms_fermi_velocity_1e5_m_per_s": 3.82, "resistivity_times_mean_free_path_1e-16_ohm_m2": 10.5, "lowest_plasma_frequency_eV": 3.14, "highest_plasma_frequency_eV": 4.88, "resistivity_times_mean_free_path_along_best_axis_1e-16_ohm_m2": 8.68, "resistivity_times_mean_free_path_along_worst_axis_1e-16_ohm_m2": 18.0, "spin_polarisation_of_current_percent": -5}, "ground_state": {"method": "r²SCAN", "program": "dft", "energy_above_hull_meV_per_atom": 8, "magnetic_order": "ferromagnetic"}, "notes_on_the_results": {"notes": ["The plasma frequency is 4.88 eV in the ab plane and 3.14 along c, with a root mean square of 4.38.", "The resistivity times λ is 8.68 × 10⁻¹⁶ Ω m² in the ab plane and 18.0 along c, with a harmonic mean of 10.5.", "The mean plasma frequency is 3.01 eV for the majority spin and 3.17 eV for the minority spin, which add in squares. In these sums the two spins have 0.12 and 0.29 states per eV and atom, with root-mean-square velocities of 4.96 and 3.27 × 10⁵ m/s. With one relaxation time, the current's spin polarisation is 5%, in favour of the minority spin.", "The remaining notes are on the crystal's structure and ground state.", "The crystal lies 8 meV per atom above another structure of this formula, one from the Materials Project in space group Cmcm."]}, "run_times": {"this_property": ["r²SCAN single point with band energies, 3 runs (8 atoms, 1,600 k-points, spin-polarised): from 9 s (bands at 106 k-points) to 10 s (bands at 320 k-points) on 16 vCPUs (AMD EPYC), summing to 29 s.", "BoltzTraP2, band interpolation and Boltzmann transport, 2 runs (8 atoms, 10 bands): 7 s (106 irreducible k-points) and 7 s (273 irreducible k-points) on 4 vCPUs (AMD EPYC).", "Together these used 8.7 vCPU-minutes."]}}